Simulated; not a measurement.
{"formula": "ZrCo2Si2", "space_group": "I4/mmm", "property": "orbital make-up of the electronic states", "method": {"name": "r²SCAN, with Löwdin's projections of the states", "program": "our DFT code", "known_error": "In our tests on 61 crystals, our DFT code and VASP agreed within 0.05 eV on a centre and 1 point on a share nine times in ten, but another choice of orbitals often changes a share by 10 to 60% of itself, and typically moves a centre by 0.1 eV, or by 0.3 for an early metal's d and 0.7 for a metal's p."}, "notes": ["Our DFT code projects the states on free atoms' orbitals, made orthogonal by Löwdin's method, and our own script averages over energy, so counts and shares are approximate.", "A shell's centre is the mean energy of the middle 80% of its filled states, over all its element's atoms, and its marks are the means around their 10% and 90% points. Its count includes its share of the bonds, so a formally empty shell has one too.", "Energies are from the Fermi level, and states are counted down to −12 eV, or −17 for Zr 4d and Si 3p. A shell may have gaps between its marks, so its centre is a mean and needn't be a level. Weight in a distant band can pull a mark far out, and the centre too.", "Densities of states are of both spins, and are converged to about 5%, except beside narrow peaks and in dips. Those at the Fermi level are averaged over about 0.1 eV, so beside a steep edge they take in its tail.", "The rest of the states lies in shells that aren't named, such as most elements' outer s, or in no orbital, as between the atoms. Most metals' empty p shells aren't projected on, so their neighbours' counts and shares take in part of that weight."], "values": {"filled_shells": {"Zr 4d": {"electrons_per_atom": 3.1, "centre_eV": -2.81, "lower_mark_eV": -7.3, "upper_mark_eV": -0.5}, "Co 3d": {"electrons_per_atom": 8.0, "centre_eV": -2.24, "lower_mark_eV": -4.2, "upper_mark_eV": -0.9}, "Si 3p": {"electrons_per_atom": 3.0, "centre_eV": -4.2, "lower_mark_eV": -7.2, "upper_mark_eV": -1.9}}, "states_at_the_fermi_level_per_eV_per_atom": 0.41, "mean_states_per_eV_per_atom_in_ranges_from_the_fermi_level": {"−1.5 to 0 eV": 0.83, "−0.3 to 0 eV": 0.43, "0 to 0.3 eV": 0.51, "0 to 1.5 eV": 0.52}, "shares_at_the_fermi_level_percent": {"Co 3d": 50, "Zr 4d": 33, "Si 3p": 11, "the rest": 7}, "states_at_the_fermi_level_per_eV_per_atom_of_its_element": {"Zr 4d": 0.67, "Co 3d": 0.51, "Si 3p": 0.11}}, "structure": {"cell": {"a": 3.72, "c": 9.598}, "sites": [["Zr", "2a", 0, 0, 0], ["Co", "4d", 0, 0.5, 0.25], ["Si", "4e", 0, 0, 0.3772]], "relaxed_in": "r²SCAN", "starting_structure": "a calculated one from the Materials Project"}, "ground_state": {"method": "r²SCAN", "program": "our DFT code", "energy_above_hull_meV_per_atom": 0, "magnetic_order": "none"}, "notes_on_the_results": {"notes": ["Within 1.5 eV of the Fermi level the density of states, per eV and atom and averaged over about 0.1 eV, is highest (1.73) at −1.20 eV. Within 1.5 eV of the Fermi level it is lowest (0.21) at the upper end of that range."]}, "run_times": {"this_property": ["Our DFT code, r²SCAN single point with density of states (5 atoms, 10×10×10 k-mesh, 19×19×19 k-mesh for the density of states): 28 s on 4 vCPUs (Intel Xeon)."]}}